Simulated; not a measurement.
{"formula": "Fr3H2F", "space_group": "Immm", "property": "electric field gradients and quadrupole couplings", "method": {"name": "r²SCAN+rVV10", "program": "dft", "known_error": "In our tests on 74 crystals, 83 quadrupole couplings of various elements lay typically 10% from the measured ones, and within 25% four times in five, though small ones can be far off."}, "notes": ["The gradients are for atoms at rest. Vzz is the tensor's principal value of largest size. A coupling is the size of eQVzz/h, for the isotope's tabulated quadrupole moment Q (Stone, IAEA, INDC(NDS)-0833, 2021). A site's number counts its element's sites in the structure's order.", "We haven't compared a gradient at Fr1 and Fr2 with measurement, so the known error doesn't cover it.", "Our tests had no ²H.", "The values leave out spin–orbit coupling.", "The remaining notes are on the crystal's structure and ground state.", "Nearly all the compounds of Fr from which the hull is built are copies of like elements' compounds, so a missing competing phase is likelier than usual.", "The gap in r²SCAN+rVV10 is typically 20 to 30% too narrow, by our tests."], "caution": "Some of these results are doubtful; see the notes after them.", "values": {"sites": {"Fr1": {"Vzz_1e21_V_per_m2": 3.93, "asymmetry": 0.82}, "Fr2": {"Vzz_1e21_V_per_m2": -1.14, "asymmetry": 0.14}, "H": {"Vzz_1e21_V_per_m2": -0.008, "asymmetry": 0.57, "Vzz_axis": "along a", "isotope": "2H", "quadrupole_coupling_size_MHz": 0.0005, "highest_NQR_line_MHz": 0.0005}, "F": {"Vzz_1e21_V_per_m2": 0.42, "asymmetry": 0.19}}}, "structure": {"cell": {"a": 4.415, "b": 6.27, "c": 13.389}, "sites": [["Fr", "2a", 0, 0, 0], ["Fr", "4i", 0, 0, 0.3416], ["H", "4j", 0.5, 0, 0.1683], ["F", "2d", 0.5, 0, 0.5]], "relaxed_in": "r²SCAN+rVV10", "starting_structure": "a guess, made by putting other elements into another crystal's structure, with its cell estimated from like compounds, by learned potentials and a fit to DFT's volumes"}, "ground_state": {"method": "r²SCAN+rVV10", "program": "dft", "energy_above_hull_meV_per_atom": 3, "magnetic_order": "none"}, "notes_on_the_results": {"notes": ["Where the asymmetry is near 1, Vzz's sign and axis say little."]}, "run_times": {"this_property": ["r²SCAN+rVV10 single point with electric field gradients (6 atoms, 192 k-points): 31 s on 4 vCPUs (Intel Xeon)."]}}